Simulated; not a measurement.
{"formula": "SrBi2Nb2O9", "space_group": "Cmc2_1", "property": "the electronic and static permittivities, Born charges and optical vibrations at Γ", "method": {"name": "the dielectric response, starting from the crystal as relaxed in RPBE", "program": "our DFT code", "run_in": "RPBE", "as_run": ["Our DFT code calculated the response to a field and the vibrations at Γ by perturbation theory in RPBE, for the relaxed crystal."], "by_quantity": ["birefringence: RPBE, of the electrons alone, at long wavelengths; in size", "refractive index: RPBE, of the electrons alone, at long wavelengths"], "in_general": "Perturbation theory gives the electronic permittivity and, except in most magnets, the Born charges. Where it can't take the ground state's functional, another stands in. Harmonic vibrations give the ions' part. Against measurements, r²SCAN's electronic permittivity was typically 5% off (HSE06's 2%), at worst 31% high or 66% low, and the top frequency 3%. Across 120 crystals, r²SCAN's static permittivity was typically 4% off below 20, and 21% above. Our DFT code gives the electrons' response and force constants. A repeat uses VASP. Our own scripts take slopes where runs give only forces or Berry phases, impose symmetry and sum rules, find the modes, and apply Gonze and Lee's formulas."}, "notes": ["Our DFT code calculated the response to a field and the vibrations at Γ by perturbation theory in RPBE, for the relaxed crystal."], "values": {"electronic_permittivity": 5.41, "static_permittivity": 52.5, "refractive_index": 2.326, "birefringence": 0.078, "lowest_optical_vibration_at_Γ_in_cm⁻¹": 34, "highest_vibration_at_Γ_without_the_longitudinal_shift_in_cm⁻¹": 827, "highest_vibration_at_Γ_with_the_longitudinal_shift_in_cm⁻¹": 827}, "structure": {"cell": {"a": 25.666, "b": 5.72, "c": 5.809}, "sites": [["Sr", "4a", 0, 0.2511, 0], ["Bi", "8b", 0.2005, 0.2152, 0.1128], ["Nb", "8b", 0.0808, 0.2517, 0.4996], ["O", "4a", 0, 0.3002, 0.4461], ["O", "8b", 0.0653, 0.0222, 0.7241], ["O", "8b", 0.083, 0.4838, 0.1923], ["O", "8b", 0.1524, 0.1823, 0.4523], ["O", "8b", 0.2502, 0.4737, 0.3007]], "relaxed_in": "RPBE", "starting_structure": "a calculated one from the Materials Project"}, "notes_on_the_results": {"notes": ["Electronic permittivity ε∞, with the ions held: 5.58 along a, 5.43 along b and 5.22 along c, with a mean of 5.41. Well below the gap and above the vibrations, the mean gives a refractive index of 2.326, and the birefringence is 0.078.", "Born charges in e, as means over directions, with their range over an element's sites: Sr +2.56, Bi +4.33, Nb +6.96, O −3.07 to −2.66.", "Static permittivity, with the ions free and the cell held: 96.1 along a, 34.1 along b and 27.3 along c, with a mean of 52.5. Of the 47.1 that the ions add to the mean, 22.2 comes from the vibration at 49 cm⁻¹ (kinetic energy 44% Bi, 32% O and 14% Nb). The lowest vibration that adds 0.1 or more is at 34 cm⁻¹ (44% Bi, 25% Nb, 17% O and 14% Sr), and adds 2.80. The polar vibrations' mean frequency, weighted by what each adds and taken over inverse squares, is 60 cm⁻¹.", "Optical vibrations at Γ, without the longitudinal shift, run from 34 to 827 cm⁻¹, and number 81. The lowest one's kinetic energy is 44% Bi, 25% Nb, 17% O and 14% Sr, and the highest one's 97% O. With the field that a long polar wave brings, the highest frequency in any direction is 827 cm⁻¹."]}, "run_times": {"this_calculation": ["Our DFT code, RPBE DFPT Γ-point phonons, permittivity and Born charges with their ground state (28 atoms, 48 k-points, further k-points of its own for the field's response): 2.7 min on 16 vCPUs (Intel Xeon)."]}}